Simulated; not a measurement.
{"formula": "V2O3", "space_group": "R-3c", "property": "relaxed structure and ground state", "method": {"name": "revPBE+D3", "program": "dft", "in_general": "The crystal is relaxed with density functional theory in a plane-wave PAW code, using revPBE+D3, with spin. That is revPBE, a GGA functional, with the D3(BJ) correction for dispersion forces. DFT starts from a learned potential's guess (PET-MAD or PET-OMat) where that lies near the starting structure, and from the starting structure too where the guess goes far. A few collinear magnetic orders are tried wherever a moment survives, and the relaxation keeps the starting symmetry unless such an order lowers it. All this is at 0 K, for perfectly ordered crystals, without zero-point energy, spin–orbit coupling or a Hubbard U.", "caveats": ["The ground state's runs didn't search the filling of the open d or f shell, so a state of lower energy, perhaps with a gap, may have been missed."]}, "caution": "Some of these results are doubtful; see the notes after them.", "values": {"volume_Å3_per_atom": 9.62, "density_g_per_cm3": 5.17, "formation_energy_eV_per_atom": -2.145, "band_gap_eV": 0.0, "magnetic_order": "antiferromagnetic", "net_spin_moment_μB_per_formula_unit": 0.0, "largest_atomic_spin_moment_μB": 1.12}, "structure": {"cell": {"a": 4.845, "c": 14.201}, "sites": [["V", "12c", 0, 0, 0.1577], ["O", "18e", 0.3227, 0, 0.25]], "relaxed_in": "revPBE+D3", "starting_structure": "a measured one from the Crystallography Open Database", "before_relaxation": {"space_group": "R-3c", "cell": {"a": 4.942, "c": 14.016}, "sites": [["V", "12c", 0, 0, 0.1533], ["O", "18e", 0.3198, 0, 0.25]]}}, "measured": ["Measured at an unlisted temperature: a = 4.942 Å and c = 14.016 Å (Rozier et al., Zeitschrift für anorganische und allgemeine Chemie 628, 1236, 2002; COD 1532124). The relaxed volume is 2.6% smaller. In the measured cell, the relaxed fractional coordinates put every atom within 0.07 Å of its measured place."], "notes_on_the_results": {"notes": ["Relaxed V₂O₃: space group R-3c, 10 atoms in the primitive cell, 9.62 Å³ per atom, 5.17 g/cm³", "Neighbours: V has 6 O (3 at 1.95 and 3 at 2.04 Å) [VO₆ octahedron, angles 83 to 93°]. O has 4 V (2 at 1.95 and 2 at 2.04 Å). The shortest V–V distance is 2.62 Å.", "Formation energy: −2.145 eV per atom, from bcc V (space group Im-3m) and O₂ molecules.", "Magnetism: antiferromagnetic, with no net moment. Spins are opposed in all of the V–V pairs at 2.62 Å and in 1/3 at 2.81 Å. The moments within atomic spheres, whose radii are about 0.4 of each atom's shortest bond and so grow with it, are V ±1.12 μB.", "This is the lowest state found from 17 collinear starts. On the structure to which parallel spins first relaxed, rougher runs with fewer k-points give the states these energies in meV per V, by the share of V–V pairs that are opposed: half at 2.72 Å, all at 2.88 Å and half at 3.69 Å, −65; all at 2.72 Å, half at 2.88 Å and half at 3.69 Å, −62; this order (all at 2.72 Å, 1/3 at 2.88 Å and 2/3 at 3.69 Å), −58; all at 2.72 Å, 2/3 at 2.88 Å and 1/3 at 3.69 Å, −56; parallel (1.5 μB on V), 0. With each relaxed and with the full k-points, this state lies 12.5 meV per V below parallel spins. The order that is lowest in the list ends 10.2 meV per V above this one. The list leaves out further states, from −50 up.", "This order strains the crystal by up to 1.0% and shifts atoms by up to 0.04 Å, which is averaged out in the structure above. Before that averaging, V has 6 O at 1.93 to 2.05 Å.", "The list's differences are far larger than the final runs', so its states probably have other fillings of the orbitals, and those differences aren't couplings of the spins.", "Band gap (revPBE+D3): none, so it is a metal. The density of states at the Fermi level, averaged over about 0.1 eV, is 0.41 per eV per atom."]}, "run_times": {"this_calculation": ["revPBE+D3 single point, 27 runs: from 5 s (10 atoms, 200 k-points, light settings) to 56 s (10 atoms, 1,024 k-points, spin-polarised) on 4 vCPUs, summing to 8.4 min.", "revPBE+D3 single point, 13 runs (spin-polarised): from 12 s (10 atoms, 200 k-points, light settings) to 3.1 min (20 atoms, 450 k-points) on 16 vCPUs, summing to 16 min.", "revPBE+D3 relaxation, 10 runs (spin-polarised): from 40 s (10 atoms, 432 k-points, 9 steps) to 13 min (20 atoms, 200 k-points, 9 steps) on 16 vCPUs, summing to 41 min.", "revPBE+D3 single point with band energies (20 atoms, 512 k-points, bands at 327 k-points, spin-polarised): 36 s on 16 vCPUs (AMD EPYC).", "s-dftd3, D3 dispersion energies at several volumes (10 atoms): 2 s on 4 vCPUs (Intel Xeon).", "Together these used 16 vCPU-hours."]}}